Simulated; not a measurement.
{"formula": "Sn", "space_group": "I4/m", "property": "plasma frequency and Fermi velocity", "method": {"name": "r²SCAN", "program": "The DFT code and BoltzTraP2 26.3.1", "known_error": "In our tests on 28 metals, its plasma frequencies missed the measured ones by 13% in the median and were mostly too high, most of all in the magnets Fe and FeSn, at 1.7 and 2.6 times the measured."}, "notes": ["BoltzTraP2 interpolated the bands from 1076 irreducible k-points. The sums over the Fermi surface are at 300 K, without spin–orbit coupling. The plasma frequency is Drude's, unscreened. All electrons are taken to have one mean free path λ, which isn't calculated. Correlations that make electrons heavier are left out.", "The remaining notes are on the crystal's structure and ground state.", "r²SCAN puts grey tin, the reference for Sn, about 0.1 eV per atom too far below white tin, the metal (against the real difference in Mehl et al., arXiv:2010.07168). So a metal's formation energy can be about 0.1 eV too high for each Sn atom, as our fit to measured intermetallics also finds, with a wide scatter. That changes its energy above the hull only where elemental Sn is a competing phase."], "caution": "The crystal's structure or ground state is in some doubt; see the notes after the results.", "structure": {"cell": {"a": 11.766, "c": 3.235}, "sites": [["Sn", "8h", 0.1169, 0.3702, 0], ["Sn", "8h", 0.3669, 0.6234, 0]], "relaxed_in": "r²SCAN", "starting_structure": "a calculated one from the Alexandria database"}, "values": {"plasma_frequency_eV": 7.67, "rms_fermi_velocity_1e5_m_per_s": 11.3, "resistivity_times_mean_free_path_1e-16_ohm_m2": 10.3, "lowest_plasma_frequency_eV": 7.41, "highest_plasma_frequency_eV": 7.8, "resistivity_times_mean_free_path_along_best_axis_1e-16_ohm_m2": 10.2, "resistivity_times_mean_free_path_along_worst_axis_1e-16_ohm_m2": 10.3}, "ground_state": {"method": "r²SCAN", "program": "dft", "energy_above_hull_meV_per_atom": 183, "magnetic_order": "none"}, "notes_on_the_results": {"notes": ["The plasma frequency is 7.80 eV in the ab plane and 7.41 along c, with a root mean square of 7.67. On their own k-mesh, these sums have 0.50 states per eV and atom at the Fermi level.", "The resistivity times λ is 10.3 × 10⁻¹⁶ Ω m² in the ab plane and 10.2 along c, with a harmonic mean of 10.3.", "The remaining notes are on the crystal's structure and ground state.", "Another structure of this formula, a measured one (COD 9008568) in space group Fd-3m, lies 183 meV per atom below the crystal."]}, "run_times": {"this_property": ["r²SCAN single point with band energies (8 atoms, 192 k-points, bands at 53 k-points): 28 s on 4 vCPUs (Intel Xeon).", "r²SCAN single point with band energies, 6 runs (8 atoms, 192 k-points): from 7 s to 20 s (both of those: bands at 320 k-points) on 16 vCPUs, summing to 86 s.", "BoltzTraP2, band interpolation and Boltzmann transport, 4 runs (8 atoms, 8 bands): from 12 s (53 irreducible k-points) to 18 s (1,076 irreducible k-points) on 4 vCPUs (AMD EPYC), summing to 55 s.", "Together these used 28 vCPU-minutes."]}}